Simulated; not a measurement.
{"material": "Li2PdIn", "structure_type": "space group F-43m", "space_group": "F-43m (216)", "method": "Plane-wave PAW DFT, on a perfect, fully ordered crystal. r²SCAN, PBEsol and RPBE each relaxed it at 0 K within its space group, and searched its primitive cell for a lower electronic or magnetic state. Each keeps its own lattice. The main method is r²SCAN, whose lattice and moments any further method takes, with no such search. Spin–orbit coupling is left out unless it's named. The linearised Boltzmann equation was solved with harmonic phonons and their couplings from density-functional perturbation theory. It leaves out thermal expansion, anharmonicity, defects, and scattering by other electrons or by spins. A mean resistivity is that of the mean conductivity. A mean free path is the Fermi surface's ρλ over the resistivity, unless it's weighted by the current.", "lab_check": "This method missed its lab check. At room temperature the main method differed from the measured phonon-limited resistivities of 10 compounds by a factor of 1.6 on average (7 too low). Studies of one compound can differ by 70%. It differed from 16 less certain values, most of which include defects' resistance, by a factor of 1.9 on average (15 too low).", "conventional_cell_by_method": {"r²SCAN": {"a_A": 6.3569}, "PBEsol": {"a_A": 6.3111}, "RPBE": {"a_A": 6.4901}}, "primitive_cell_in_r²SCAN": {"vectors_A": [[0.0, 3.1785, 3.1785], [3.1785, 0.0, 3.1785], [3.1785, 3.1785, 0.0]], "fractional_sites": [["Li", 0.0, 0.0, 0.0], ["Li", 0.25, 0.25, 0.25], ["Pd", 0.5, 0.5, 0.5], ["In", 0.75, 0.75, 0.75]]}, "by_method": {"r²SCAN": {"resistivity_uohm_cm": {"295 K": 8.3, "373 K": 10.7, "673 K": 19.8}, "at_295_K": {"mean_free_path_nm": 10.9, "current_weighted_mean_free_path_nm": 11.5}, "on_the_0_K_Fermi_surface": {"electron_phonon_coupling": 0.395, "transport_coupling": 0.403, "log_mean_phonon_meV": 11.7, "squared_plasma_energy_eV2": 53.9}}, "PBEsol": {"resistivity_uohm_cm": {"295 K": 8.05, "373 K": 10.4, "673 K": 19.2}, "at_295_K": {"mean_free_path_nm": 11.1, "current_weighted_mean_free_path_nm": 11.7}, "on_the_0_K_Fermi_surface": {"electron_phonon_coupling": 0.371, "transport_coupling": 0.379, "log_mean_phonon_meV": 11.6, "squared_plasma_energy_eV2": 52.1}}, "RPBE": {"resistivity_uohm_cm": {"295 K": 9.56, "373 K": 12.3, "673 K": 22.7}, "at_295_K": {"mean_free_path_nm": 9.91, "current_weighted_mean_free_path_nm": 10.5}, "on_the_0_K_Fermi_surface": {"electron_phonon_coupling": 0.401, "transport_coupling": 0.404, "log_mean_phonon_meV": 10.3, "squared_plasma_energy_eV2": 47.3}}, "r²SCAN with spin–orbit coupling": {"resistivity_uohm_cm": {"295 K": 8.42, "373 K": 10.9, "673 K": 20.1}, "at_295_K": {"mean_free_path_nm": 10.8, "current_weighted_mean_free_path_nm": 11.4}, "on_the_0_K_Fermi_surface": {"electron_phonon_coupling": 0.395, "transport_coupling": 0.404, "log_mean_phonon_meV": 11.7, "squared_plasma_energy_eV2": 53.3}}}, "mean_resistivity_at_295_K": {"range_across_methods_as_percent_of_their_mean": 18.0, "over_copper's_in_the_same_functional": {"r²SCAN": 5.0, "PBEsol": 4.96, "RPBE": 5.12, "r²SCAN with spin–orbit coupling": 5.08}}, "convergence_in_r²SCAN_at_295_K": {"meshes": {"electrons": [16, 16, 16], "phonons": [4, 4, 4], "scattering": [16, 16, 16]}, "compared_with": {"electrons": [24, 24, 24], "phonons": [6, 6, 6], "scattering": [24, 24, 24]}, "largest_change_of_the_resistivity_along_an_axis_percent": 0.1}, "run_times": ["r²SCAN relaxation of the crystal, with a search for lower electronic states, in the DFT code (4 atoms): 30 s on 32 vCPUs (Intel Xeon).", "PBEsol relaxation of the crystal, with a search for lower electronic states, in the DFT code (4 atoms): 22 s on 32 vCPUs (Intel Xeon).", "RPBE relaxation of the crystal, with a search for lower electronic states, in the DFT code (4 atoms): 34 s on 32 vCPUs (AMD EPYC 9755).", "r²SCAN phonons and phonon-limited resistivity, in the DFT code, 3 runs (4 atoms): 40 to 124 s each on one H100.", "PBEsol phonons and phonon-limited resistivity, in the DFT code, 2 runs (4 atoms): 35 to 39 s each on one H100.", "RPBE phonons and phonon-limited resistivity, in the DFT code, 2 runs (4 atoms): 43 to 50 s each on one H100.", "r²SCAN with spin–orbit coupling phonons and phonon-limited resistivity, in the DFT code, 2 runs (4 atoms): 93 to 98 s each on one H100."]}